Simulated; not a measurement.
{"formula": "V0.875Ti0.125O2", "space_group": "Pmma", "property": "random alloy", "of": {"alloy": "V1-xTixO2", "x": 0.125}, "method": {"name": "r²SCAN+U (U = 1 eV on V and 1.4 eV on Ti) on a special quasirandom cell of 48 atoms, at 0 K and without the entropy of mixing; the gap is HSE06's without spin–orbit coupling, from that cell's highest filled level to its lowest empty one", "program": "The DFT code, and icet 4.0 for the arrangement", "known_error": "In our tests on seven magnetic oxides of Ti or V, HSE06's gap was 0.9 to 2.2 eV wider than the measured one."}, "notes": ["The gap is that of one small arrangement, whose outermost levels may lie on a few atoms, so it can differ in a larger cell.", "In our tests two codes' mixing energies differed by up to 1.3 meV per atom, which here would be 0.04 eV in the interaction parameter.", "HSE06 can hold up the moments of an open d shell, and open a false gap in a compound that is really a metal, or make a real gap far too wide.", "r²SCAN+U can choose the wrong magnetic order for an end member, or give one to a crystal that really has none.", "The cell holds only 2 Ti atoms, so it is a rough stand-in for a random alloy.", "The distances are means over each shared site's 6 nearest atoms in the structure that is given, and leave out any bond that the cell has formed since.", "Ti could take 2 kinds of site, and which it prefers wasn't sought.", "The formation energy is relative to V's fitted energy, Ti's fitted energy and O₂'s fitted energy.", "The TiO₂ on the hull lies 8 meV per atom below its usual form, which is in space group P4_2/mnm (COD 9001681).", "Our list of phases has no other structure of this formula, so none was compared."], "caution": "Some of these results are doubtful; see the notes after them.", "values": {"band_gap_eV": 1.98, "mixing_energy_meV_per_atom": 3.8, "interaction_parameter_eV_per_shared_site": 0.104, "formation_energy_eV_per_atom": -2.558, "net_spin_moment_μB_per_atom": 0.29, "mean_sizes_of_spin_moments_in_atomic_spheres_μB": {"V": 0.82}, "density_g_per_cm3": 4.6, "volume_Å3_per_atom": 9.94, "volume_above_vegards_law_percent": 0.1, "mean_lengths_of_the_given_structures_bonds_Å": {"V–O": 1.94, "Ti–O": 1.96}}, "structure": {"cell": {"a": 6.346, "b": 2.977, "c": 6.314}, "sites": [[{"V": 0.875, "Ti": 0.125}, "2e", 0.25, 0, 0.246], [{"V": 0.875, "Ti": 0.125}, "2f", 0.25, 0.5, 0.7463], ["O", "2e", 0.25, 0, 0.5478], ["O", "2e", 0.25, 0, 0.9503], ["O", "4j", 0.0488, 0.5, 0.2497]], "relaxed_in": "r²SCAN+U", "starting_structure": "one between the relaxed VO2 and TiO2, both begun in the structure of VO2, which is a calculated one from the Materials Project"}, "ground_state": {"method": "r²SCAN+U", "program": "dft", "energy_above_hull_meV_per_atom": 7}, "notes_on_the_results": {"notes": ["The cell didn't keep the structure that is given, since the atoms of one kind of site moved 0.17 Å together, so its values are those of a distorted form.", "By a learned potential, TiO2 would distort in this structure and gain 1 meV per atom. Its energy and volume leave that out, while the alloy's cell was free to distort, so the mixing energy may be too low, and the departure from Vegard's law may be the distortion's.", "Among measured and predicted phases the hull is of VO2 (Pbca) and TiO2 (I4_1/amd), and lies 3 meV per atom below the end members in this structure, from which the mixing energy is taken.", "The cell's spins were started in the ferromagnetic order that was found for VO2, with its ions' orbitals filled as in the end members. No other start was tried, so a lower state may exist, and a real alloy's spins may be disordered. The mixing energy is taken from each end member's own lowest state, which for TiO2 has no moments.", "A U can give moments to a compound with one d electron that really has none, as it does the metal SrVO₃, and VO₂, whose ions really pair. An end member here has similarly small moments, so the alloy's values may share that doubt.", "The structure is the supercell's average, in VO2's symmetry, and the atoms lie up to 0.17 Å from its sites. A learned potential took the relaxation's first steps, and DFT finished it."]}, "run_times": {"this_property": ["r²SCAN+U single point, 29 runs: from 2 s (6 atoms, 300 k-points, light settings) to 67 s (24 atoms, 100 k-points, spin-polarised, light settings) on 4 vCPUs, summing to 11 min.", "r²SCAN+U single point, 8 runs (spin-polarised): from 7 s (24 atoms, 80 k-points, light settings) to 5.0 min (48 atoms, 84 k-points) on 16 vCPUs (AMD EPYC), summing to 6.9 min.", "r²SCAN+U search for the lowest filling of the orbitals, 2 runs (spin-polarised, light settings): 24 s (24 atoms, 18 k-points) and 33 s (6 atoms, 54 k-points) on 4 vCPUs (AMD EPYC).", "r²SCAN+U relaxation, 4 runs: from 16 s (6 atoms, 648 k-points, 6 steps) to 89 s (24 atoms, 30 k-points, 6 steps) on 4 vCPUs (AMD EPYC), summing to 2.5 min.", "r²SCAN+U relaxation, 6 runs: from 13 s (24 atoms, 36 k-points, 5 steps) to 7.7 min (48 atoms, 50 k-points, spin-polarised, 4 steps) on 16 vCPUs (AMD EPYC), summing to 14 min.", "r²SCAN+U single point with band energies, 5 runs (spin-polarised): from 15 s (12 atoms, 330 k-points, bands at 197 k-points) to 13 min (48 atoms, 84 k-points, bands at 176 k-points) on 16 vCPUs (AMD EPYC), summing to 32 min.", "r²SCAN+U single point with band energies, 3 runs: from 6 s (6 atoms, 576 k-points, bands at 13 k-points) to 56 s (12 atoms, 330 k-points, bands at 7 k-points, spin-polarised) on 4 vCPUs (AMD EPYC), summing to 71 s.", "The learned potential PET-MAD, first guess at the structure, which DFT may not use (24 atoms): 10 s on 4 vCPUs (Intel Xeon).", "The learned potential PET-OMat, relaxations of the shaken end members, with the choice of their supercell (48 atoms): 24 s on 4 vCPUs (Intel Xeon).", "icet and the learned potential PET-OMat, search for a special quasirandom structure, and its relaxation to start DFT from (48 atoms): 18 s on 4 vCPUs (Intel Xeon).", "r²SCAN+U relaxation, unconverged, 4 runs (48 atoms, 50 k-points, spin-polarised, 6 steps): 11 to 13 min each on 16 vCPUs (AMD EPYC), summing to 48 min.", "HSE06 single point with band energies (48 atoms, 16 k-points, bands at 6 k-points, spin-polarised): 23 min on 32 vCPUs (AMD EPYC).", "Together these used 40 vCPU-hours.", "Its runs, timed or not, include those on its pure end members."]}}